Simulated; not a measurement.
{"formula": "TlFeNpO6", "space_group": "P-31c", "property": "electric field gradients and quadrupole couplings", "method": {"name": "r²SCAN+U (U = 2.5 eV on Fe and 1 eV on Np)", "program": "dft", "known_error": "In our tests on 74 crystals, none a known magnet or with a U, 83 quadrupole couplings lay typically 10% from the measured ones, but small ones can be far off, and in four salts with nearly degenerate d orbitals Fe's Mössbauer splittings were mostly 1.6 to 3 times too large."}, "notes": ["The gradients are for atoms at rest. Vzz is the tensor's principal value of largest size. A coupling is the size of eQVzz/h, for the isotope's tabulated quadrupole moment Q (Stone, IAEA, INDC(NDS)-0833, 2021).", "Spin–orbit coupling is left out, which can move the gradients at and beside Tl and Np. In our tests it moved some heavy elements' by next to nothing, and Bi's in Bi₂Se₃ by over half.", "We haven't compared a gradient at Tl with measurement, so the known error doesn't cover it.", "The remaining notes are on the crystal's structure and ground state.", "The ground state's moments on neptunium are the spins alone, without the orbital moments that spin–orbit coupling brings. The real moments on neptunium, and their order, may be quite different, or they may vanish.", "In our tests on oxides, the gap in r²SCAN with a U missed measured ones by 0.5 eV on average, and was about as often too wide as too narrow.", "With spin–orbit coupling a gap in r²SCAN+U is usually too narrow, so it needn't be nearer the real one than the gap without.", "r²SCAN+U can choose the wrong magnetic order, or give one to a crystal that really has none."], "caution": "Some of these results are doubtful; see the notes after them.", "values": {"sites": {"Tl": {"Vzz_1e21_V_per_m2": -10.1, "asymmetry": 0.1}, "Fe": {"Vzz_1e21_V_per_m2": 2.0, "asymmetry": 0.08}, "Np": {"Vzz_1e21_V_per_m2": null}, "O": {"Vzz_1e21_V_per_m2": 6.59, "asymmetry": 0.92, "isotope": "17O", "quadrupole_coupling_size_MHz": 4.08, "highest_NQR_line_MHz": 1.09}}}, "structure": {"cell": {"a": 5.36, "c": 9.463}, "sites": [["Tl", "2b", 0, 0, 0], ["Fe", "2c", "1/3", "2/3", 0.25], ["Np", "2d", "2/3", "1/3", 0.25], ["O", "12i", 0.0051, 0.3554, 0.1358]], "relaxed_in": "r²SCAN+U (U = 2.5 eV on Fe and 1 eV on Np)", "starting_structure": "a calculated one from the Alexandria database"}, "ground_state": {"method": "r²SCAN+U", "program": "dft", "energy_above_hull_meV_per_atom": 54, "magnetic_order": "antiferromagnetic", "kind_of_order_is_decided_in_this_method": false}, "notes_on_the_results": {"notes": ["In 10²¹ V/m², Vzz comes out as +24.3 (asymmetry 0.47) at Np. That isn't given as a value, since the f shell may be partly filled, and this calculation can't be relied on for which of its orbitals are filled.", "By Löwdin's projections, O's p orbital along the axis of Vzz holds 1.53 electrons, and the two across it 1.67 each on average. These counts move charge from anions to cations, so they compare only between sites with like neighbours, and to about 0.03 electron. In our tests an imbalance of under 0.2 electron followed the gradient poorly.", "The gradients are those of the magnetic state, whose order, uneven filling of the orbitals or slight distortion can give a site a gradient or an asymmetry that the structure's symmetry forbids. Where it makes a site's atoms differ, the largest is given. Vzz runs from −5.88 to +6.59 at O. An NQR line leaves out the hyperfine field of that order, which would split it.", "Where the asymmetry is near 1, Vzz's sign and axis say little.", "The remaining notes are on the crystal's structure and ground state.", "The magnetic order is undecided, since the lowest states are too close to rank with confidence.", "In its magnetic order, a distortion strains the crystal by up to 0.9% and shifts atoms by up to 0.05 Å, which is averaged out in the structure that is given.", "The electrons with a U may settle in several states, and this is the lowest that a search found in this cell.", "The ground state's band edges weren't searched for again with spin–orbit coupling, so its gap with that may be too wide."]}, "run_times": {"this_property": ["r²SCAN+U single point with electric field gradients (36 atoms, 96 k-points, spin-polarised): 53 s on 16 vCPUs (Intel Xeon).", "r²SCAN+U single point (36 atoms, 96 k-points, spin-polarised): 1.8 min on 16 vCPUs (Intel Xeon).", "Together these used 42 vCPU-minutes."]}}